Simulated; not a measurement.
{"material": "amorphous P₀.₉Mg₀.₁O₂.₃₅ on GaN", "family": "amorphous insulators on GaN and silicon carbide", "design": {"channel": "GaN", "host": "P", "guest": "Mg", "share": 0.1, "nitrogen": 0}, "what": "one cell of amorphous P₀.₉Mg₀.₁O₂.₃₅", "formula": "Mg3O78P30", "method": "Quenched from the melt with the learned potential PET-MAD, which also gave the vibrations, and relaxed with its cell in r²SCAN (our DFT code). The gap with vibrations is from one snapshot, so its difference from the gap at rest is noisy. A gap is at Γ. It passes over one filled level for every 20 anions, and up to as many empty ones that are spread over fewer than ten atoms. The optical permittivity is from r²SCAN in VASP.", "check_against_measurements": {"summary": "Barriers for holes were compared with 18 photoemission values from three groups, mostly of simple oxides on GaN. A change of insulator within one group's values was 0.63 eV off, against 1.03 eV for predicting no change, but among the metal oxides alone it was hardly better than predicting no change. Barriers for electrons failed the same check (1.6 eV off, no better than no change), and oxynitrides, the interface's own dipole and the other properties are unchecked.", "properties": {"barrier for holes": {"bar": "missed, with an error in a change of 0.63 eV, where 0.5 was allowed and predicting no change gives 1.03", "least_change_taken_as_resolved": "0.65 eV"}}, "failed": {"barrier for electrons": "an error in a change of 1.63 eV, against a bar of 0.50 and 1.60 for predicting no change"}}, "known_limit": "Against 12 measured cases on GaN and SiC, ten of this method's conduction edges were within about 0.8 eV, as often high as low. MgO's was about 3 eV too low, and that of an oxide of Al and Ti 1.5 eV too high. So a change in the barrier for electrons between insulators was no better than predicting none.", "caveats": ["By our own rule, a cell is partly crystallised if its cations' strongest Bragg peak is over half a perfect crystal's. Glassy ones have 0.15 to 0.4 of it, and some lie between.", "The hybrid's gaps of these glasses can miss those of real films by about 2 eV either way. Silica's is 9.9 eV against a measured 8.9 (Afanas'ev and Stesmans, 2000), and MgO's barriers on GaN are 2.3 eV for holes and 0.1 for electrons, against a measured 1.2 and 2.8 (Supardan and colleagues, 2019)."], "quench_ps": 14.7, "partly_crystallised": false, "density_g_cm3": 1.92, "optical_permittivity_zz": 1.996, "gap_ev": {"r2scan": 5.277, "hse06": 6.414, "dielectric_dependent_pbe0": 9.874, "dielectric_dependent_pbe0_with_vibrations": 9.063}, "cations": {"Mg": {"anions_around": 5.0, "median_bond_angstrom": 1.996}, "P": {"anions_around": 4.0, "median_bond_angstrom": 1.57}}, "largest_force_left_ev_angstrom": 0.026, "structure_from_learned_potential": {"lattice_angstrom": [[12.513, 0.0, 0.0], [0.0, 12.513, 0.0], [0.0, 0.0, 12.513]], "sites_fractional": [["P", 0.3553, 0.7974, 0.8215], ["O", 0.9989, 0.0719, 0.4663], ["O", 0.1714, 0.3981, 0.0424], ["P", 0.3857, 0.5567, 0.3284], ["P", 0.6698, 0.0934, 0.158], ["O", 0.2497, 0.8189, 0.7636], ["O", 0.5851, 0.5334, 0.7639], ["P", 0.7476, 0.6999, 0.1645], ["P", 0.2264, 0.6739, 0.1913], ["O", 0.3245, 0.2093, 0.6241], ["P", 0.8345, 0.085, 0.3127], ["O", 0.8134, 0.6017, 0.1931], ["O", 0.3237, 0.8003, 0.9472], ["P", 0.9424, 0.9582, 0.4626], ["P", 0.9306, 0.1793, 0.4937], ["P", 0.2215, 0.9065, 0.6639], ["O", 0.9758, 0.0425, 0.7427], ["O", 0.9435, 0.6414, 0.342], ["P", 0.3825, 0.791, 0.0559], ["O", 0.1698, 0.6271, 0.1018], ["O", 0.7816, 0.816, 0.7584], ["O", 0.3921, 0.6648, 0.4028], ["O", 0.5661, 0.5588, 0.9664], ["P", 0.0544, 0.3524, 0.0294], ["O", 0.116, 0.881, 0.624], ["O", 0.3659, 0.2785, 0.8378], ["Mg", 0.0311, 0.7639, 0.3117], ["O", 0.8413, 0.1772, 0.4011], ["O", 0.6386, 0.664, 0.1179], ["O", 0.9766, 0.3312, 0.7874], ["O", 0.5292, 0.3838, 0.8878], ["O", 0.0078, 0.8712, 0.4218], ["O", 0.841, 0.9807, 0.389], ["O", 0.7233, 0.4495, 0.8937], ["O", 0.7123, 0.0788, 0.2793], ["P", 0.4019, 0.3857, 0.87], ["O", 0.4026, 0.0274, 0.4841], ["O", 0.4556, 0.6914, 0.0557], ["O", 0.2987, 0.0788, 0.9142], ["O", 0.9854, 0.5471, 0.7757], ["P", 0.2782, 0.2431, 0.5212], ["O", 0.75, 0.7908, 0.4707], ["O", 0.9109, 0.0893, 0.2264], ["O", 0.1389, 0.4024, 0.8193], ["O", 0.4768, 0.0836, 0.7491], ["P", 0.8883, 0.036, 0.6682], ["O", 0.6133, 0.9312, 0.7829], ["O", 0.9994, 0.4431, 0.9554], ["O", 0.7524, 0.6008, 0.3842], ["O", 0.1474, 0.1995, 0.7616], ["P", 0.8243, 0.0175, 0.996], ["O", 0.4264, 0.9002, 0.8185], ["O", 0.5605, 0.0259, 0.1686], ["Mg", 0.315, 0.147, 0.7669], ["O", 0.3618, 0.4072, 0.9922], ["O", 0.395, 0.4907, 0.57], ["P", 0.3318, 0.4216, 0.4983], ["O", 0.9962, 0.3242, 0.1243], ["O", 0.1827, 0.0566, 0.0841], ["O", 0.3245, 0.5997, 0.2288], ["O", 0.7986, 0.7765, 0.0862], ["O", 0.8678, 0.4468, 0.3188], ["O", 0.4964, 0.9163, 0.6316], ["P", 0.2861, 0.3512, 0.0763], ["O", 0.4649, 0.8377, 0.4566], ["O", 0.3719, 0.4805, 0.8051], ["O", 0.3122, 0.8609, 0.5766], ["O", 0.8968, 0.9429, 0.5781], ["O", 0.4965, 0.6788, 0.5805], ["P", 0.9316, 0.8152, 0.0704], ["P", 0.0912, 0.2818, 0.8204], ["P", 0.5026, 0.9707, 0.7453], ["P", 0.7086, 0.7168, 0.3924], ["O", 0.6602, 0.2019, 0.1212], ["O", 0.9687, 0.8205, 0.1835], ["P", 0.6146, 0.477, 0.8647], ["O", 0.3144, 0.3734, 0.1861], ["O", 0.2786, 0.2322, 0.0405], ["P", 0.0166, 0.4505, 0.8288], ["O", 0.8595, 0.1218, 0.9629], ["P", 0.575, 0.6725, 0.0043], ["O", 0.9109, 0.9363, 0.0335], ["O", 0.7407, 0.0104, 0.0938], ["O", 0.8634, 0.1379, 0.5953], ["P", 0.4117, 0.9246, 0.5346], ["O", 0.4096, 0.6984, 0.7927], ["O", 0.584, 0.6966, 0.3947], ["P", 0.7383, 0.9174, 0.7911], ["O", 0.4898, 0.5111, 0.3083], ["O", 0.2651, 0.0094, 0.7004], ["O", 0.988, 0.2772, 0.5082], ["O", 0.7569, 0.9515, 0.9099], ["O", 0.5386, 0.0322, 0.9658], ["O", 0.4508, 0.8887, 0.0811], ["O", 0.3836, 0.0766, 0.099], ["P", 0.2714, 0.1049, 0.0268], ["O", 0.7735, 0.0175, 0.7178], ["O", 0.2113, 0.1805, 0.4503], ["O", 0.7207, 0.7621, 0.2702], ["P", 0.8593, 0.5613, 0.3165], ["P", 0.4842, 0.016, 0.0665], ["Mg", 0.449, 0.5687, 0.6991], ["O", 0.3799, 0.3124, 0.4604], ["O", 0.976, 0.7497, 0.9863], ["O", 0.6082, 0.7627, 0.9396], ["O", 0.0748, 0.2562, 0.9437], ["O", 0.3009, 0.4896, 0.3933], ["O", 0.302, 0.7782, 0.1449], ["O", 0.177, 0.7225, 0.2881], ["O", 0.227, 0.3707, 0.542], ["P", 0.4845, 0.7143, 0.4699]]}, "structure_after_r2scan": {"lattice_angstrom": [[13.065, -0.238, -0.198], [-0.238, 12.774, 0.082], [-0.198, 0.082, 11.665]], "sites_fractional": [["P", 0.3717, 0.8081, 0.8245], ["O", 0.0315, 0.0567, 0.4673], ["O", 0.1709, 0.3775, 0.0966], ["P", 0.3853, 0.5635, 0.309], ["P", 0.6951, 0.0946, 0.1432], ["O", 0.2661, 0.827, 0.7693], ["O", 0.5685, 0.5344, 0.7747], ["P", 0.7399, 0.6967, 0.172], ["P", 0.2306, 0.6738, 0.1624], ["O", 0.2858, 0.2049, 0.6099], ["P", 0.8702, 0.0863, 0.2921], ["O", 0.7962, 0.6053, 0.2256], ["O", 0.3569, 0.8355, 0.9577], ["P", 0.975, 0.947, 0.4432], ["P", 0.9664, 0.1564, 0.5033], ["P", 0.2303, 0.9035, 0.6586], ["O", 0.9664, 0.9797, 0.7616], ["O", 0.9341, 0.6608, 0.3685], ["P", 0.3926, 0.8147, 0.0829], ["O", 0.1953, 0.6511, 0.0461], ["O", 0.6703, 0.8072, 0.7232], ["O", 0.3918, 0.6738, 0.38], ["O", 0.5198, 0.5772, 0.9765], ["P", 0.057, 0.3397, 0.0671], ["O", 0.1316, 0.8645, 0.6139], ["O", 0.3531, 0.2828, 0.8348], ["Mg", 0.0373, 0.7466, 0.2955], ["O", 0.8892, 0.1673, 0.3944], ["O", 0.6353, 0.6525, 0.1256], ["O", 0.9827, 0.3139, 0.8075], ["O", 0.5026, 0.3934, 0.9109], ["O", 0.0378, 0.8696, 0.3926], ["O", 0.8804, 0.9766, 0.3614], ["O", 0.682, 0.4742, 0.9487], ["O", 0.7499, 0.0851, 0.2689], ["P", 0.3824, 0.3889, 0.8752], ["O", 0.3737, 0.0221, 0.4321], ["O", 0.463, 0.7198, 0.0932], ["O", 0.3047, 0.0784, 0.9247], ["O", 0.0055, 0.5227, 0.7805], ["P", 0.2633, 0.2569, 0.4993], ["O", 0.7147, 0.8424, 0.4728], ["O", 0.9318, 0.0972, 0.1921], ["O", 0.1436, 0.3778, 0.8414], ["O", 0.4537, 0.0958, 0.7482], ["P", 0.8993, 0.9907, 0.6624], ["O", 0.616, 0.996, 0.7567], ["O", 0.0162, 0.4304, 0.9805], ["O", 0.7516, 0.6473, 0.4288], ["O", 0.1349, 0.1768, 0.7901], ["P", 0.8163, 0.9954, 0.9703], ["O", 0.4509, 0.8953, 0.7877], ["O", 0.585, 0.0443, 0.177], ["Mg", 0.3016, 0.1475, 0.7667], ["O", 0.3328, 0.4035, 0.9992], ["O", 0.3969, 0.4977, 0.5699], ["P", 0.3329, 0.4295, 0.4942], ["O", 0.9923, 0.32, 0.1629], ["O", 0.2345, 0.0319, 0.1238], ["O", 0.3191, 0.5946, 0.2009], ["O", 0.7923, 0.7582, 0.0784], ["O", 0.8394, 0.4775, 0.3908], ["O", 0.4945, 0.9614, 0.5969], ["P", 0.2863, 0.3373, 0.1004], ["O", 0.4579, 0.8465, 0.4348], ["O", 0.3577, 0.4834, 0.8061], ["O", 0.3218, 0.8675, 0.5712], ["O", 0.9232, 0.9141, 0.558], ["O", 0.4762, 0.6967, 0.5813], ["P", 0.9157, 0.7966, 0.0416], ["P", 0.0886, 0.2619, 0.8477], ["P", 0.4986, 0.9963, 0.7263], ["P", 0.6947, 0.75, 0.4048], ["O", 0.6952, 0.197, 0.0905], ["O", 0.9728, 0.7888, 0.1533], ["P", 0.5829, 0.4899, 0.8926], ["O", 0.3384, 0.3551, 0.2099], ["O", 0.2714, 0.2222, 0.0586], ["P", 0.031, 0.4305, 0.8448], ["O", 0.8499, 0.0952, 0.9232], ["P", 0.5594, 0.6828, 0.0192], ["O", 0.8965, 0.92, 0.0236], ["O", 0.7398, 0.9996, 0.0762], ["O", 0.8949, 0.1019, 0.5977], ["P", 0.4031, 0.9357, 0.5048], ["O", 0.4078, 0.7025, 0.8118], ["O", 0.5781, 0.7088, 0.3964], ["P", 0.7029, 0.9105, 0.7598], ["O", 0.4862, 0.5261, 0.2899], ["O", 0.2597, 0.0103, 0.6938], ["O", 0.0213, 0.2499, 0.5397], ["O", 0.7509, 0.9198, 0.8846], ["O", 0.5347, 0.0092, 0.9676], ["O", 0.4479, 0.9126, 0.1331], ["O", 0.4167, 0.1049, 0.1049], ["P", 0.2944, 0.0997, 0.0483], ["O", 0.7812, 0.9716, 0.6784], ["O", 0.2051, 0.2132, 0.4023], ["O", 0.7155, 0.7747, 0.27], ["P", 0.8432, 0.5876, 0.3629], ["P", 0.4971, 0.0246, 0.0813], ["Mg", 0.44, 0.5806, 0.7066], ["O", 0.3745, 0.3216, 0.461], ["O", 0.9366, 0.744, 0.9368], ["O", 0.5967, 0.77, 0.95], ["O", 0.0721, 0.2429, 0.9813], ["O", 0.3063, 0.4967, 0.3805], ["O", 0.3039, 0.7875, 0.1597], ["O", 0.167, 0.6903, 0.2633], ["O", 0.2275, 0.3825, 0.5318], ["P", 0.4758, 0.7273, 0.4603]]}, "run_times": ["r²SCAN and HSE06 on the channel's crystal in our DFT code (4 atoms): 11 s on 16 vCPUs (Intel Xeon).", "melt, quench and vibrations of the glass with PET-MAD, 6 runs (111 atoms): 1,354 to 2,381 s each on 4 vCPUs (AMD EPYC, Intel Xeon).", "r²SCAN relaxation of the glass in our DFT code, 6 runs (111 atoms): 363 to 863 s each on 16 vCPUs (AMD EPYC, Intel Xeon).", "levels of the glass in our DFT code, once with HSE06 and twice with dielectric-dependent PBE0, 6 runs (111 atoms): 276 to 502 s each on 16 vCPUs (AMD EPYC, Intel Xeon).", "melt and quench of the insulator on the channel with PET-MAD, 10 runs (288 atoms): 919 to 1,738 s each on 16 vCPUs (AMD EPYC, Intel Xeon).", "r²SCAN relaxation of the stack in our DFT code, 10 runs (378 atoms): 528 to 1,301 s each on 16 vCPUs (AMD EPYC, Intel Xeon)."]}